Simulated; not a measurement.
{"formula": "PrCrO4", "space_group": "I4_1/amd", "property": "band gap", "method": {"name": "HSE06, without phonons or spin–orbit coupling", "program": "our DFT code", "known_error": "In our tests on 44 magnetic insulators of 3d metals, HSE06 missed the measured gap, mostly an edge of absorption, by 0.7 eV on average, and was usually too wide."}, "notes": ["Real 4f levels can lie within the gap, and absorb light below it.", "HSE06 can hold up moments and open a false gap in a compound that is really a metal, as many with one d electron or a mixed valence are.", "Coordinates of k are in the reciprocal axes of the conventional cell.", "The remaining notes are on the crystal's structure and ground state.", "Pr is calculated as trivalent, with its 4f electrons held in the core, so their moment and levels are left out. Its PAW file is pslibrary's, regenerated with an added f projector that was set by agreement with VASP.", "r²SCAN+U can choose the wrong magnetic order, or give one to a crystal that really has none."], "structure": {"origin_choice": 2, "cell": {"a": 7.38, "c": 6.451}, "sites": [["Pr", "4a", 0, 0.75, 0.125], ["Cr", "4b", 0, 0.25, 0.375], ["O", "16h", 0, 0.074, 0.2056]], "relaxed_in": "r²SCAN+U (U = 1 eV on Cr)", "starting_structure": "a measured one from the Crystallography Open Database"}, "values": {"band_gap_eV": 2.22, "gap_type": "direct", "valence_top_at": "zone-boundary point k = (1, 0, 0)", "conduction_bottom_at": "zone-boundary point k = (1, 0, 0)", "least_direct_gap_eV": 2.22, "sizes_of_the_largest_moments_within_atomic_spheres_μB": {"Cr": 0.76}}, "ground_state": {"method": "r²SCAN+U", "program": "our DFT code", "energy_above_hull_meV_per_atom": 1, "band_gap_eV": 0.47, "magnetic_order_without_4f_moments": "antiferromagnetic"}, "notes_on_the_results": {"notes": ["HSE06 was started in more than one way, since it can stay in whichever state of an open shell it begins with.", "The run that is given began from a filling of the orbitals that a search in PBEsol+U had found, with a U on the d or f orbitals in its semilocal first stage alone.", "It ends 13 meV per atom below the state that HSE06 reaches from r²SCAN+U's moments alone, on the same structure."]}, "run_times": {"this_property": ["Our DFT code, HSE06 single point with band energies, 2 runs (12 atoms, 45 k-points, bands at 5 k-points, spin-polarised): 9.5 to 12 min each on 16 vCPUs.", "Our DFT code, PBEsol+U single point, 2 runs (12 atoms, 3×3×3 k-mesh, spin-polarised): 6 s each on 16 vCPUs (Intel Xeon).", "Our DFT code, PBEsol+U search for the lowest filling of the orbitals (12 atoms, 3×3×3 k-mesh, spin-polarised, light settings): 39 s on 16 vCPUs (Intel Xeon).", "Together these used 5.9 vCPU-hours."]}}